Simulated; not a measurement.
{"property": "binding of a point defect to a dislocation", "host": "SiC", "host_structure": "4H", "dislocation": "basal 30° Shockley partial", "burgers_vector": "1/3⟨1-100⟩, 1.78 Å long", "line": "⟨11-20⟩", "glide_plane": "(0001)", "core": "C core", "form": "glide set, with its core atoms paired along the line", "defect": "Be in place of Si", "series": ["Substitutes for Si, and its vacancy, at the basal 30° Shockley partial (C core) in 4H-SiC, by defect", "Be in place of Si at the dislocations of 4H-SiC, by dislocation"], "definition": "The defect's energy in the perfect crystal less that at its best place found at the core, each over the same cell without it, so that a positive value means attraction. The defect is defined by the atoms added and removed, and may take any shape. The main value has the Fermi level at the middle of each method's own gap, and on each side the charge that HSE06 makes stable there, among those found. The cores' own bands keep their filling.", "cell": "A periodic cell of 896 atoms, 12.3 Å long along the line, has two straight dislocations of opposite sign, joined by a ribbon of single Shockley stacking fault. Each lies 17 Å from the nearest other, and the cell was strained to cancel its mean stress, except along the line. The two cores are chemically unlike. One dislocation takes the defect.", "method": "Plane-wave PAW DFT in our DFT code, at 0 K, with no vibrations or spin–orbit coupling. Every run has a cutoff of 330 eV (the middle of its fade, and below the program's default for many elements) and Gaussian smearing of 0.01 eV. r²SCAN relaxed the structures, at its own lattice. The values in HSE06 and a dielectric-dependent r²SCAN hybrid (15.1% exact exchange, which is 1/ε∞ in r²SCAN) are single points on those. Each supercell's energy follows our DFT code's search for lower electronic states, magnetic ones included. The reference is a perfect supercell of 896 atoms with the same length along the line. Forces are under 0.02 eV/Å, at the k-point (¼, ¼, ¼). Charged cells have Kumagai and Oba's correction, with r²SCAN's static permittivity (a mean of 10.0), and the two cells are aligned by the potential at the atoms farthest from the cores. A charge counts only where our own test finds its carriers bound to the defect, and not spread through the cell or along a core. A carrier that only a hybrid's own relaxation would trap is missed.", "search": "At the core the learned potential PET-MAD made 68 relaxations, from unlike sites and from random leaps. At each charge of the main search another learned potential relaxed 48 starts. DFT relaxed 17 structures: the lowest of those and some sites picked for their strain or bonding, and at other charges its own lowest and some with a bond opened. The perfect crystal was searched likewise, with 10 in DFT.", "known_errors": "This kind of calculation missed its small check against measurements. In Si, r²SCAN binds neutral O 44% and neutral B 90% more strongly than measured, and neutral Au 53% more weakly, though measurements average over sites. A weaker check of sites, mostly against images of nitride alloys, passed with 9 of 10: in eight cases in GaN, AlN and diamond (four from one experiment) r²SCAN puts the solute on the observed side of the core, as its size alone would, and in GaN it picks the dislocation that gathers more Al, but not the one that gathers more Mg. Binding energies in other hosts, and the charge levels, are unchecked. In 15 repeats, a cell with 1.8 times the atoms changed r²SCAN's binding by 0.025 eV (3%) on average, and by up to 0.08 eV (20%) for a charged dopant in GaAs. In 5, a longer line changed it by 0.016 eV (1%) on average. In 29 random cases, two searches from different seeds, one twice as wide and neither with exchanges of atoms, gave main values within 0.05 eV in 25. For a vacancy and an interstitial in SiC they differed by 0.6 and 0.7 eV (19 and 66%). In 6 cases the energy at some charge differed by over 0.1 eV, so the other charges and the levels are less sure. On 67 bindings in 14 semiconductors, r²SCAN in VASP differed by 0.024 eV (2%) on average, and at most by 0.18 eV (43%), for Cu in InP. That leaves out five in which VASP ended in another spin state, and those in which it gave no value. In 58 tests of r²SCAN, PBEsol and RPBE on small cells, these settings gave forces within 0.5% of those at 600 eV with the default cores.", "charge": {"at_the_core": -1, "in_the_perfect_crystal": -2}, "binding_energy_eV": {"r²SCAN": 0.45, "HSE06": 0.56, "dielectric-dependent r²SCAN hybrid": 0.58}, "agreement": "All find attraction. They span 0.13 eV, or 25% of their mean size.", "by_charge": {"+2": {"r²SCAN at the core": "changes the other dislocation's bonds, probably by passing carriers to it", "r²SCAN in the perfect crystal": "leaves holes in a band"}, "0": {"r²SCAN at the core": "3 C at 1.75–1.92 Å, 0.0 μB", "r²SCAN in the perfect crystal": "4 C at 1.80–2.20 Å, 2.0 μB", "binding_eV": {"r²SCAN": 1.45, "HSE06": 1.78}}, "−1": {"r²SCAN at the core": "3 C at 1.78–1.89 Å, 1.0 μB", "r²SCAN in the perfect crystal": "4 C at 1.83–2.26 Å, 1.0 μB", "binding_eV": {"r²SCAN": 0.94, "HSE06": 1.01}}, "−2": {"r²SCAN at the core": "4 C at 1.90–1.98 Å, 0.0 μB", "r²SCAN in the perfect crystal": "4 C at 1.90–1.91 Å, 0.0 μB", "binding_eV": {"r²SCAN": 0.15, "HSE06": 0.14}}}, "charge_levels": {"about": "Transitions between the charges that count, in eV above the perfect crystal's valence edge, so with no shallow, hydrogen-like ones. HSE06 has only the charges that r²SCAN makes stable in or near its gap, at the core or in the crystal. The core's are given only within the window in which the clean core stays neutral, as judged by the clean array's bands and by opening a bond to trap two carriers. Here it's narrowed by a deeper trap, which separate runs found by relaxing a guest's charged form without the guest.", "r²SCAN": {"crystal's_gap": 2.61, "in_the_perfect_crystal": {"0/−1": 0.14, "−1/−2": 0.81}, "window": [0.44, 1.7], "at_the_core": {"0/−1": 0.65, "−1/−2": 1.6}, "binding_eV_with_the_Fermi_level_at_the_window's_ends": [1.15, 0.15]}, "HSE06": {"crystal's_gap": 3.14, "in_the_perfect_crystal": {"0/−1": 0.26, "−1/−2": 1.12}, "window": [0.46, 2.39], "at_the_core": {"0/−1": 1.03, "−1/−2": 1.99}, "binding_eV_with_the_Fermi_level_at_the_window's_ends": [1.58, 0.14]}}, "by_place": {"about": "r²SCAN's binding at each unlike place that it relaxed, with the charge 0 there and in the perfect crystal. It leaves out 4 where the defect didn't hold that charge or the other dislocation changed, which may be lower. The crystal has hexagonal and cubic sites, and the reference is the lower, so a place of the other sort includes their difference.", "columns": ["x from the core's middle (Å)", "y", "the clean site's volume (% over the crystal's)", "nearest atoms", "binding (eV)"], "rows": [[1.8, 0.4, 11.6, "3 C at 1.75–1.92 Å, with 0 μB, for 2 in the crystal", 1.45], [-1.8, 0.4, 9.1, "3 C at 1.76–1.94 Å, with 0 μB, for 2 in the crystal", 1.24], [-4.3, 0.4, -3.1, "4 C at 1.77–2.16 Å, with 0 μB, for 2 in the crystal", 0.31]]}, "structures_in_r²SCAN": {"about": "Of the main states. Atoms are given in Å from the guest, with z along the line, and at the core y normal to (0001). The crystal's nearest neighbours are 1.89 Å apart. A Löwdin charge depends on its basis, and suits only a comparison of the two places.", "clean_core": {"period_ang": 6.16, "in_6.16_ang_of_line": {"rings_of_3_4_5_or_7_atoms": {"5": 3}, "atoms_without_their_four_usual_neighbours": {"C bonded to 1 C and 3 Si": 2}}, "shortest_and_longest_bonds_ang": {"Si–C": [1.81, 1.98], "C–C": [1.74, 1.74]}, "least_and_greatest_bond_angle_deg": [89, 128]}, "at_the_core": {"ang_from_the_core's_middle": 1.8, "side": "level with its middle", "clean_site's_Voronoi_volume_percent_over_the_crystal's": 11.6, "clean_site's_neighbours": {"C": 4}, "electron's_potential_energy_at_the_clean_site_over_the_far_atoms'_eV": -0.25, "nearest_atoms": "3 C at 1.78–1.89 Å", "ang_off_its_site": 0.34, "host_atoms_that_moved_over_0.3_bonds": 0, "Lowdin_charge_e": 1.49, "moment_added_to_the_cell_muB": 1.0, "guest's_Hirshfeld_moment_muB": 0.03, "charge_correction_eV": 0.07, "atoms": ["Be 0.00 0.00 0.00", "C 0.67 -0.69 -1.50", "C -0.46 1.78 -0.27", "C 0.72 -0.75 1.58", "C -1.99 -0.96 1.30", "Si 0.44 2.40 1.26", "Si 2.41 -0.08 1.51", "Si 2.40 -0.07 -1.56", "Si 0.78 -2.54 -1.31", "Si 0.45 2.42 -1.77", "Si -0.21 -0.11 3.03", "Si -0.16 -0.10 -3.07", "C 2.28 1.82 1.36", "Si 0.81 -2.60 1.75", "Si -1.80 -2.66 0.52", "Si -2.24 2.35 -0.50", "C -0.44 1.78 2.82"]}, "in_the_perfect_crystal": {"nearest_atoms": "4 C at 1.90–1.91 Å", "ang_off_its_site": 0.0, "host_atoms_that_moved_over_0.3_bonds": 0, "Lowdin_charge_e": 1.51, "moment_added_to_the_cell_muB": 0.0, "charge_correction_eV": 0.28, "atoms": ["Be 0.00 0.00 0.00", "C -0.89 -0.63 1.55", "C -0.89 -0.63 -1.55", "C 1.79 -0.63 0.00", "C 0.00 1.91 0.00", "Si -2.62 -0.01 1.53", "Si -2.62 -0.01 -1.53", "Si -0.87 2.49 1.50", "Si -0.87 2.49 -1.50", "Si 1.74 2.49 0.00", "Si 2.64 -0.01 -1.50", "Si 2.64 -0.01 1.50", "Si -0.02 -0.01 3.04", "Si -0.02 -0.01 -3.04", "Si 1.77 -2.47 0.00", "Si -0.88 -2.47 -1.53", "Si -0.88 -2.47 1.53"]}}, "run_times": ["r²SCAN relaxation of the host alone in the dipole's cell, with a search for lower electronic states, in our DFT code (896 atoms): 552 s on 32 vCPUs (AMD EPYC).", "a search of a defect's sites and shapes, with the learned potential PET-MAD, 2 runs (896 atoms): 188 to 317 s each on 16 vCPUs (AMD EPYC, Intel Xeon).", "r²SCAN relaxation of the defect in the dipole's cell, with a search for lower electronic states, in our DFT code, 17 runs (896 atoms): 33 to 309 s each on one H100.", "relaxations with a learned potential, and not DFT, 8 runs (896 atoms): 5 to 19 s each on one shared H100.", "HSE06 single point of the defect in the dipole's cell, with a search for lower electronic states, in our DFT code, 3 runs (896 atoms): 61 to 65 s each on one H100.", "HSE06 single point of the host alone in the dipole's cell, with a search for lower electronic states, in our DFT code (896 atoms): 57 s on one H200.", "r²SCAN relaxation of carriers that the clean core traps, in the dipole's cell, with a search for lower electronic states, in our DFT code, 2 runs (896 atoms): 652 to 792 s each on 32 vCPUs (AMD EPYC).", "HSE06 single point of carriers that the clean core traps, in the dipole's cell, with a search for lower electronic states, in our DFT code (896 atoms): 57 s on one H200.", "dielectric-dependent r²SCAN hybrid single point of the defect in the dipole's cell, with a search for lower electronic states, in our DFT code (896 atoms): 84 s on one H100.", "dielectric-dependent r²SCAN hybrid single point of the host alone in the dipole's cell, with a search for lower electronic states, in our DFT code (896 atoms): 78 s on one H200.", "r²SCAN relaxation of the host alone in the perfect supercell, with a search for lower electronic states, in our DFT code (896 atoms): 455 s on 32 vCPUs (AMD EPYC).", "r²SCAN relaxation of the defect in the perfect supercell, with a search for lower electronic states, in our DFT code, 10 runs (896 atoms): 32 to 186 s each on one H100.", "HSE06 single point of the defect in the perfect supercell, with a search for lower electronic states, in our DFT code, 3 runs (896 atoms): 63 to 132 s each on one H100.", "HSE06 single point of the host alone in the perfect supercell, with a search for lower electronic states, in our DFT code (896 atoms): 61 s on one H200.", "dielectric-dependent r²SCAN hybrid single point of the defect in the perfect supercell, with a search for lower electronic states, in our DFT code (896 atoms): 85 s on one H100.", "dielectric-dependent r²SCAN hybrid single point of the host alone in the perfect supercell, with a search for lower electronic states, in our DFT code (896 atoms): 88 s on one H100."]}